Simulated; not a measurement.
{"formula": "TlBa2Cu2AmO7", "space_group": "Pmm2", "property": "magnetic ground state among collinear orders", "method": {"name": "r²SCAN+U (U = 3 eV on Cu)", "program": "dft", "known_error": "It can choose the wrong order, or give one to a crystal that really has none, and on three antiferromagnets of divalent Cu in our tests, r²SCAN with a U made the strongest coupling 1.3 to 1.9 times the measured one."}, "notes": ["The moments are spins alone, and a site's is that within a sphere whose radius is about 0.4 of its atom's shortest bond.", "The values with spin–orbit coupling rest on a further run, with no atom moved and the spins started along c. All the others leave it out.", "Nearly all the compounds of Am from which the hull is built are copies of like elements' compounds, so a missing competing phase is likelier than usual.", "A partly filled 5f shell has several states in r²SCAN, and a calculation can end in one that is up to 0.1 eV per atom above the lowest, with another gap and another ranking of the magnetic orders. In our tests against measurement, r²SCAN bound trivalent americium too weakly, by about 0.8 eV for each Am atom, and tetravalent by 0.4. So it can make americium divalent where it really isn't.", "The moments on americium are the spins alone, without the orbital moment. In trivalent americium, the usual kind, the orbital moment cancels the spin, so americium may really have no moment.", "r²SCAN puts the filled 5f levels of americium too high and the empty ones too low, which can close a gap."], "caution": "Some of these results are doubtful; see the notes after them.", "structure": {"cell": {"a": 3.89, "b": 12.555, "c": 3.914}, "sites": [["Tl", "1a", 0, 0, 0], ["Ba", "2h", 0.5, 0.2065, 0.4403], ["Cu", "2g", 0, 0.3681, 0.9405], ["Am", "1d", 0.5, 0.5, 0.4409], ["O", "1c", 0.5, 0, 0.3296], ["O", "2g", 0, 0.166, 0.9233], ["O", "2g", 0, 0.3822, 0.4405], ["O", "2h", 0.5, 0.3827, 0.9418]], "relaxed_in": "r²SCAN+U (U = 3 eV on Cu)", "starting_structure": "a guess, made by putting other elements into another crystal's structure, with its cell estimated from like compounds, by learned potentials and a fit to DFT's volumes"}, "values": {"magnetic_order": "antiferromagnetic", "kind_of_order_is_decided_in_this_method": true, "net_moment_μB_per_formula_unit": 0.0, "site_moments_μB": {"Cu": [0.53, -0.53], "Am": [5.4, -5.4]}, "with_spin_orbit": {"sizes_of_spin_moments_μB": {"Cu": 0.5, "Am": 5.17}}, "without_it_on_the_same_k_points": {"sizes_of_spin_moments_μB": {"Cu": 0.52, "Am": 5.4}}, "list_of_orders": [{"order": "the ground state's order (spins opposed in half of the Am–Cu pairs at 3.21 Å, none of the Cu–Cu pairs at 3.26 Å, all at 3.89 Å, all at 3.93 Å and all at 9.25 Å)", "energy_meV_per_magnetic_atom": -55}, {"order": "spins opposed in half of the Am–Cu pairs at 3.21 Å, none of the Cu–Cu pairs at 3.26 Å, all at 3.89 Å, all at 3.93 Å and none at 9.25 Å", "energy_meV_per_magnetic_atom": -55}, {"order": "spins opposed in half of the Am–Cu pairs at 3.21 Å, all of the Cu–Cu pairs at 3.26 Å, all at 3.89 Å, all at 3.93 Å and all at 9.25 Å", "energy_meV_per_magnetic_atom": -53}, {"order": "Am opposed to Cu (spins opposed in all of the Am–Cu pairs at 3.21 Å, none of the Cu–Cu pairs at 3.26 Å, none at 3.89 Å, none at 3.93 Å and none at 9.25 Å)", "energy_meV_per_magnetic_atom": 0}]}, "ground_state": {"method": "r²SCAN+U", "program": "dft", "energy_above_hull_meV_per_atom": 30}, "notes_on_the_results": {"notes": ["By their coarse meshes of k-points, the list's energies can be several meV off.", "Spins are opposed in half of the Am–Cu pairs at 3.22 Å and in none of the Cu–Cu pairs at 3.31 Å. The pairs that O bridges at over 140° are Cu–O–Cu at 3.89 Å (169°) and 3.91 Å (170°), all opposed.", "This is the lowest state found from 17 collinear starts. The list's distances and energies, per Cu or Am atom, are from rougher runs with fewer k-points, on the structure relaxed from parallel spins. With the two compared states relaxed and with the full k-points, this state lies 60 meV per Cu or Am atom below the state that parallel spins led to. Some spins of a parallel start turned over by themselves, so there is no relaxed parallel state to compare with. The list leaves out further states, from −53 up.", "The electrons with a U may settle in several states, and this is the lowest that a search found in this cell.", "The crystal comes out as a metal with its U, which suits insulators: a U favours moments, and an order of charges or orbitals that would open a gap can be missed.", "Spin–orbit coupling takes the ground state's density of states at the Fermi level from 0.11 to 0.37 per eV per atom."]}}